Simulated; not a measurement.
{"material": "amorphous Sb₅₃Ge₉Te₃₈", "family": "selector and phase-change alloys", "design": {"base": "Sb", "second": "Ge", "second_percent": 9, "third": "Te", "third_percent": 38, "fourth": null, "fourth_percent": 0}, "nominal_atomic_percent": {"Ge": 9.0, "Sb": 53.0, "Te": 38.0}, "method": "A learned potential (a NEP) cooled 6 melts of about 100 atoms (starting temperature 1200 K) at 0.7 to 2.1 K/ps, under 0.3 GPa, and another, PET-MAD, annealed them. r²SCAN+rVV10 then relaxed each glass's atoms and volume at 0 K. The melts were cooled under a load, which was chosen to bring six trial glasses near their measured densities. So fast a quench leaves more disorder than a real glass has, and the composition may really crystallise or unmix. The cells were relaxed in r²SCAN+rVV10 at one k-point, without spin, first by VASP and then more tightly by our DFT code, which moved a cell's atoms by up to 0.79 Å. The density, the neighbours, the spectrum and HSE06's levels are our DFT code's, of the cells as it left them. The moduli, the formation energy and any dielectric constant are VASP's, of the cells as VASP had left them. A cell counts as relaxed if no force is over 0.15 eV/Å. A learned potential proposes how the ions follow a strain or a field, and directions in which it slides are pinned. That can leave one cell's modulus a fifth too high. The moduli are Voigt's averages, an upper bound. Neighbours are counted within 0.4 Å of the sum of their covalent radii but not across four-membered rings, and their means are over the atoms. The mean bond length averages each kind of bond's median. The formation energy is from the elements' crystals and molecules, whose runs had their own cutoff and k-meshes, with no correction. The electrons' responses are plain r²SCAN's. The spectrum is our DFT code's, of independent electrons on a 2×2×2 mesh, with the empty bands raised by HSE06's shift. Tauc's line is fitted where α is 100,000 to 400,000 per cm. The index is at 1550 nm, from that spectrum alone. The index leaves out the defects' absorption, below the Tauc gap or under 0.25 eV in r²SCAN. A nearly gapless cell's index can be a fifth from the others'. The gap between a cell's HSE06 levels is left out where its gap at Γ in r²SCAN+rVV10 is under 0.25 eV, as such a cell may have a lower state with spin.", "check_against_measurements": {"summary": "Against measurements on chalcogenide films and glasses, this method's mean error, and its root-mean-square error in a change, were: density 3% low and 4% (32 cases, and 1 with no value); Young's modulus 14% low and 20% (32 cases); index 7% high and 11% (18 cases); dielectric constant κ 4% high and 24% (8 cases, and 2 with no value); Tauc gap 22% low and 29% (27 cases). Over amorphous materials of all sorts, they were 1% high and 2% for 50 bond lengths, and 1% high and 13% for 53 coordination numbers. Between like materials the Tauc gap did no better than predicting no change. There were too few cases to judge dielectric constant κ. No formation energy or thermal conductivity was compared. The check didn't have our DFT code's relaxation, spectra and levels, so the errors with those are untested.", "properties": {"density": {"bar": "met", "least_change_taken_as_resolved": "10%"}, "Young's modulus": {"bar": "missed, with an error in a change of 20%, against a bar of 13% and 44% for predicting no change", "least_change_taken_as_resolved": "22%"}, "refractive index": {"bar": "missed, with an error in a change of 11%, against a bar of 3.5% and 22% for predicting no change", "least_change_taken_as_resolved": "13%"}, "mean bond length": {"bar": "missed, with an error in a change of 2.7% among films, against a bar of 2% and 22% for predicting no change", "least_change_taken_as_resolved": "4%"}, "mean coordination number": {"bar": "missed, with an error in a change of 13% (15% among films), against a bar of 10% and 69% for predicting no change", "least_change_taken_as_resolved": "17%"}}, "failed": {"Tauc gap, between like materials": "an error in a change of 29%, against a bar of 9% and 24% for predicting no change"}}, "density_g_per_cm3": {"mean": 5.947, "standard_error": 0.023, "cells": 6}, "youngs_modulus_gpa": null, "refractive_index": {"mean": 5.499, "standard_error": 0.116, "cells": 6}, "tauc_gap_ev": {"mean": 0.407, "standard_error": 0.044, "cells": 6}, "mean_coordination": {"mean": 2.88, "standard_error": 0.025, "cells": 6}, "mean_bond_length_angstrom": {"mean": 2.85, "standard_error": 0.005, "cells": 6}, "formation_energy_ev_per_atom": {"mean": 0.064, "standard_error": 0.002, "cells": 6}, "reuss_lower_bound_on_youngs_modulus_gpa": null, "neighbours": {"Ge": {"Ge": {"number": 0.296, "median_distance_angstrom": 2.517}, "Sb": {"number": 1.389, "median_distance_angstrom": 2.702}, "Te": {"number": 2.056, "median_distance_angstrom": 2.692}}, "Sb": {"Ge": {"number": 0.236, "median_distance_angstrom": 2.702}, "Sb": {"number": 1.742, "median_distance_angstrom": 2.911}, "Te": {"number": 1.226, "median_distance_angstrom": 2.887}}, "Te": {"Ge": {"number": 0.487, "median_distance_angstrom": 2.692}, "Sb": {"number": 1.711, "median_distance_angstrom": 2.887}, "Te": {"number": 0.026, "median_distance_angstrom": 2.858}}}, "spectrum": {"note": "Near and below the gap it includes the defect states that so fast a quench leaves. There one cell's transition can dominate, and so coarse a mesh can exaggerate it. Points that those lowest transitions dominate are left out.", "photon_energy_ev": [0.9, 1.4, 1.9, 2.4, 2.9, 3.4], "epsilon_2": [13.49, 21.153, 24.397, 24.365, 21.804, 17.862]}, "each_cells_hse06_gap_between_levels_at_gamma_ev": null, "hse06_shift_of_the_spectrum_ev": 0.212, "each_cells_refractive_index": [5.73, 5.365, 5.37, 5.152, 5.956, 5.435], "notes_on_the_results": {"why_null": "Values of each_cells_hse06_gap_between_levels_at_gamma_ev, youngs_modulus_gpa and reuss_lower_bound_on_youngs_modulus_gpa that aren't known to be sound are left out.", "remarks": ["4 of the 6 melts showed Bragg peaks at first, and ended amorphous only when cooled again, faster.", "Cell 1 gave no response to a field. As VASP had left it, its gap in r²SCAN is under 0.25 eV, which is too narrow for a finite field.", "Cell 2 gave no response to a field. The electrons didn't reach self-consistency.", "Cell 3 gave no response to a field. As VASP had left it, its gap in r²SCAN is under 0.25 eV on the spectrum's finer mesh, which is too narrow for a finite field, and its response is left out.", "Cell 4 gave no response to a field. As VASP had left it, its gap in r²SCAN is under 0.25 eV, which is too narrow for a finite field.", "HSE06's highest filled and lowest empty levels at Γ may be a defect's.", "HSE06's shift is how much further apart it puts the six levels on each side of the gap, on average, than r²SCAN does.", "Tauc's line is fitted to the cells' mean r²SCAN spectrum of independent electrons, raised by HSE06's shift, where α is 100,000 to 400,000 cm⁻¹.", "The cells that have a spectrum have a mean density of 5.947 g/cm³.", "These cells' mean spectrum absorbs at the index's wavelength (α is about 90,000 cm⁻¹), so that figure is the real part."]}, "run_times": ["melt and quench on a learned NEP in LAMMPS, and an anneal on PET-MAD-S 1.6, 6 runs (98 to 102 atoms): 1,579 to 1,955 s each on 4 vCPUs (AMD EPYC).", "r²SCAN+rVV10 relaxation in our DFT code, 6 runs (98 to 102 atoms): 62 to 139 s each on 8 vCPUs (AMD EPYC).", "r²SCAN optical spectrum and HSE06 levels in our DFT code, 6 runs (98 to 102 atoms): 123 to 230 s each on 16 vCPUs (AMD EPYC, Intel Xeon)."]}